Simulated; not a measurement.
{"reaction": "Ti(NMe2)3(NiPr2) → TiH(NMe2)3 + iPrN=CMe2", "what": "β-Hydride elimination from NiPr2 in (diisopropylamido)tris(dimethylamido)titanium, in the gas", "ligands": {"NMe2": "dimethylamido", "NiPr2": "diisopropylamido"}, "about": "Each species is calculated as one uncharged molecule in vacuum, in its lowest form found, whatever its form in a real solid, liquid or vapour. Molecules are chosen to fill series, and some have never been made.", "series": ["β-Hydride elimination from NiPr2 in M(NMe2)3(NiPr2), in the gas", "β-Hydride elimination from X in Ti(NMe2)3X, in the gas", "β-Hydride elimination from NiPr2 in Ti(NiPr2)Z3, in the gas"], "method": {"program": "The DFT code, in Gaussian basis sets, with all electrons and scalar relativity (X2C).", "structures": "Shapes, conformers and spins were searched with the learned potential OrbMol-v2. The lowest few of each spin were then relaxed in PBE0-D3(BJ), which also gave the harmonic vibrations. That used x2c-TZVPPall on C and H, and the energies' basis on other atoms.", "energies": "Single points on those structures, each with a search for lower electronic states, in x2c-TZVPPall (quadruple zeta from K on) with added diffuse functions, and with no counterpoise correction. Open shells are unrestricted, and so is a singlet where that lowers it. Each species has the spin that is lowest in ωB97M-V, which is the main method. ωB97M(2) is a double hybrid.", "thermal_terms": "An ideal gas at 1 bar, of rigid rotors with PBE0-D3(BJ)'s unscaled harmonic vibrations. The entropy of modes under about 100 cm⁻¹ is damped by Grimme's formula. Only one conformer counts, so entropies and free energies of floppy molecules are rough. All the methods share these terms, and the spin–orbit shift.", "charges_and_bond_orders": "Intrinsic charges and spin populations come from the DFT code's own form of intrinsic atomic orbitals, and bond orders are Wiberg–Mayer indices in similar orbitals.", "spin_orbit_coupling": "Only degenerate radicals' first-order lowering is counted, from their PBE0 orbitals, or for a free atom from the DFT code's built-in PBE atom."}, "check_against_measurements": "This kind of step is unchecked, as the check had no such case. On 16 measured enthalpies of reductive elimination (of H2, CH4, SiH4 or a halogen, mostly from groups 13 and 14), ωB97M-V is off by a mean of 11 kJ/mol (3.7%), and passes the marks that were set beforehand.", "check_of_the_search": "Of 139 random reactions that were searched again, with 2.5 times the effort and other random starts, 0 of 263 species and 2 of 32 saddles came out over 4 kJ/mol lower. The largest fall in a barrier was 41 kJ/mol (13%). The reaction enthalpies moved by a mean of 0.1 kJ/mol (0.04%). That leaves out 1 whose repeat hadn't ended.", "products_less_reactants": {"enthalpy_at_298_K_kJ_per_mol": {"ωB97M-V": 160.7, "PBE0-D3(BJ)": 170.7, "r²SCAN-D4": 164.3, "ωB97M(2)": 168.7}, "agreement": "The 4 values agree on its sign. They span 10 kJ/mol, or 6% of ωB97M-V's.", "its_parts_kJ_per_mol": {"ωB97M-V electronic energy": 179.7, "spin–orbit shift": 0.0, "PBE0-D3(BJ) zero-point energy": -20.8, "heating to 298 K": 1.8}, "PBE0-D3(BJ)_entropy_at_298_K_J_per_mol_K": 205, "ωB97M-V_Gibbs_energy_at_1_bar_kJ_per_mol": {"298 K": 100, "500 K": 57, "700 K": 15}, "D3(BJ)_dispersion's_part_of_PBE0's_value_kJ_per_mol": 41.5}, "barrier": {"path": "One step, in the reactant's spin, in which a hydrogen moves from the ligand's β carbon to the centre, through a four-membered ring. No other mechanism was searched, and one may be faster.", "search": "It's the lowest found in 48 tries with the learned potential OrbMol-v2, refined in PBE0-D3(BJ). It was followed downhill to both sides in PBE0-D3(BJ) too. ", "check_against_measurements": "This reaction counts as unchecked, as the check had too few cases like it. A check on 9 measured activation energies (of β-hydride elimination from alkyls of B, Al and Ga, and of the decay of SiH4, Si2H6 and GeH4) missed its marks, as only 5 gave a saddle in PBE0. With ωB97M-V added for such saddles, 9 of the same cases give one, and ωB97M-V is off by a mean of 10 kJ/mol (6.3%), and most on Si2H6, whose saddle lies under its products. Its changes between like molecules are 83% off, and too few are clear for a verdict.", "from_the_separate_reactants_to_the_saddle_without_tunnelling": {"enthalpy_at_298_K_kJ_per_mol": {"ωB97M-V": 173.5, "PBE0-D3(BJ)": 179.7, "r²SCAN-D4": 172.3, "ωB97M(2)": 175.8}, "agreement": "The 4 values agree on its sign. They span 7 kJ/mol, or 4% of ωB97M-V's.", "its_parts_kJ_per_mol": {"ωB97M-V electronic energy": 189.0, "spin–orbit shift": 0.0, "PBE0-D3(BJ) zero-point energy": -14.4, "heating to 298 K": -1.1}, "PBE0-D3(BJ)_entropy_at_298_K_J_per_mol_K": -8, "ωB97M-V_Gibbs_energy_at_1_bar_kJ_per_mol": {"298 K": 176, "500 K": 177, "700 K": 179}, "D3(BJ)_dispersion's_part_of_PBE0's_value_kJ_per_mol": -1.0}, "saddle_in_PBE0-D3(BJ)": {"imaginary_wavenumber_cm⁻¹": 74, "breaking": [{"bond": "C–H", "length_Å": 2.106, "order": 0.08}, {"bond": "Ti–N", "length_Å": 2.523, "order": 0.18}], "forming": [{"bond": "Ti–H", "length_Å": 1.758, "order": 0.65}], "moving_hydrogen's_intrinsic_charge_e": -0.35, "centre's_intrinsic_charge_e": 1.23, "atoms_Å": "Ti 0.000 0.000 0.000; C -2.890 0.039 0.940; N -1.515 0.430 1.029; C -1.193 1.166 2.225; H -3.561 0.909 0.924; H -3.186 -0.583 1.797; H -3.062 -0.536 0.029; H -0.115 1.361 2.274; H -1.471 0.612 3.133; H -1.707 2.138 2.259; C -1.073 -2.122 -1.682; N -0.497 -0.797 -1.688; C -0.352 -0.339 -3.046; H -1.192 -2.497 -0.666; H -0.449 -2.840 -2.238; H -2.062 -2.124 -2.166; H -1.318 -0.362 -3.573; H 0.017 0.683 -3.072; H 0.332 -0.986 -3.618; C 0.172 -2.115 2.174; N 0.584 -1.554 0.921; C 1.739 -2.222 0.381; H 0.959 -2.036 2.939; H -0.718 -1.611 2.548; H -0.064 -3.186 2.071; H 2.608 -2.145 1.051; H 2.026 -1.790 -0.582; H 1.542 -3.292 0.215; C -2.236 2.490 -1.532; C -0.958 3.066 -0.946; C -0.729 4.456 -1.528; N 0.146 2.169 -1.280; C 1.335 2.359 -0.827; C 2.467 1.646 -1.509; C 1.757 3.419 0.148; H -2.180 2.500 -2.622; H -2.383 1.460 -1.214; H -3.101 3.082 -1.227; H -1.074 3.148 0.144; H -0.564 4.379 -2.605; H 0.126 4.967 -1.089; H -1.611 5.079 -1.366; H 1.437 0.814 0.601; H 2.898 2.333 -2.247; H 2.115 0.766 -2.044; H 3.249 1.364 -0.806; H 0.930 3.788 0.750; H 2.526 3.017 0.806; H 2.194 4.262 -0.397"}}, "rates": {"method": "Transition-state theory for this one path, with no tunnelling or recrossing. It's capped where the step or its reverse would outrun the collisions of hard spheres 5 Å across. It's the forward rate alone, in the high-pressure limit, so a small molecule at a reactor's pressure can be far slower, and a surface far faster. The rates aren't checked against measurements, and an error of 10 kJ/mol changes one 8-fold at 300 °C. The methods share their entropies, whose error can be tenfold too, and isn't in the spread.", "200 °C": {"log10_of_the_rate_per_s": {"ωB97M-V": -6.6, "PBE0-D3(BJ)": -7.2, "r²SCAN-D4": -6.4, "ωB97M(2)": -6.8}, "spread_across_methods_in_powers_of_ten": 0.8, "in_ωB97M-V": {"set_by": "the saddle", "ΔH_kJ_per_mol": 173, "log10_of_the_prefactor_of_exp(−ΔH/RT)_per_s": 12.6}}, "300 °C": {"log10_of_the_rate_per_s": {"ωB97M-V": -3.1, "PBE0-D3(BJ)": -3.7, "r²SCAN-D4": -3.0, "ωB97M(2)": -3.3}, "spread_across_methods_in_powers_of_ten": 0.7, "in_ωB97M-V": {"set_by": "the saddle", "ΔH_kJ_per_mol": 173, "log10_of_the_prefactor_of_exp(−ΔH/RT)_per_s": 12.7}}, "400 °C": {"log10_of_the_rate_per_s": {"ωB97M-V": -0.7, "PBE0-D3(BJ)": -1.2, "r²SCAN-D4": -0.6, "ωB97M(2)": -0.9}, "spread_across_methods_in_powers_of_ten": 0.6, "in_ωB97M-V": {"set_by": "the saddle", "ΔH_kJ_per_mol": 173, "log10_of_the_prefactor_of_exp(−ΔH/RT)_per_s": 12.7}}}, "species": [{"species": "Ti(NMe2)3(NiPr2)", "name": "(diisopropylamido)tris(dimethylamido)titanium", "formula": "C12H32N4Ti", "spin": "singlet", "starts_relaxed": {"by the learned potential": 48, "by DFT, until clearly higher": 2}, "in_PBE0-D3(BJ)": {"bonds_to_the_centre": [{"ligand": "NMe2", "count": 3, "distances_Å": {"Ti–N": 1.913}, "bond_order": 0.93, "relaxed_force_constant_N_per_m": 292, "ligand's_intrinsic_charge_e": -0.35}, {"ligand": "NiPr2", "count": 1, "distances_Å": {"Ti–N": 1.904}, "bond_order": 0.97, "relaxed_force_constant_N_per_m": 290, "ligand's_intrinsic_charge_e": -0.31}], "angles_degrees": {"N–Ti–N": [107, 109, 114]}, "centre's_charge_e": {"intrinsic": 1.31, "Bader": 2.12}, "dipole_moment_D": 0.37, "highest_filled_level_eV": -5.59, "orbital_gap_eV": 5.15, "zero_point_energy_kJ_per_mol": 1154.9, "entropy_at_298_K_J_per_mol_K": 695, "strongest_harmonic_infrared_bands_[cm⁻¹,km/mol]": [[992, 361], [1290, 158], [2960, 342], [2967, 451], [2993, 224]], "atoms_Å": "Ti 0.000 0.000 0.000; C -0.833 -1.058 2.681; N -0.986 -0.080 1.637; C -2.032 0.862 1.937; H -1.758 -1.634 2.837; H -0.584 -0.585 3.643; H -0.035 -1.761 2.442; H -2.122 1.612 1.149; H -1.847 1.392 2.884; H -3.009 0.364 2.036; C -0.620 -1.215 -2.583; N -1.154 -0.602 -1.394; C -2.590 -0.666 -1.353; H 0.471 -1.176 -2.587; H -0.975 -0.708 -3.493; H -0.920 -2.270 -2.666; H -2.950 -1.705 -1.386; H -2.976 -0.209 -0.442; H -3.041 -0.143 -2.210; C 2.900 -0.972 0.227; N 1.485 -1.190 0.112; C 1.159 -2.594 0.060; H 3.445 -1.382 -0.636; H 3.127 0.091 0.288; H 3.310 -1.455 1.126; H 1.639 -3.091 -0.796; H 0.080 -2.743 -0.035; H 1.487 -3.121 0.969; C -1.377 2.980 -1.440; C 0.127 2.750 -1.389; C 0.651 2.302 -2.747; N 0.494 1.806 -0.342; C 1.353 2.320 0.719; C 2.701 2.821 0.203; C 0.675 3.387 1.573; H -1.891 2.043 -1.664; H -1.745 3.355 -0.483; H -1.637 3.706 -2.214; H 0.594 3.715 -1.160; H 0.189 1.355 -3.031; H 1.732 2.158 -2.716; H 0.421 3.039 -3.520; H 1.562 1.470 1.388; H 2.580 3.731 -0.390; H 3.183 2.075 -0.429; H 3.368 3.058 1.034; H -0.243 3.000 2.014; H 1.335 3.715 2.380; H 0.425 4.266 0.974"}}, {"species": "TiH(NMe2)3", "name": "tris(dimethylamido)hydridotitanium", "formula": "C6H19N3Ti", "spin": "singlet", "starts_relaxed": {"by the learned potential": 32, "by DFT, until clearly higher": 1}, "in_PBE0-D3(BJ)": {"bonds_to_the_centre": [{"ligand": "H", "count": 1, "distances_Å": {"Ti–H": 1.736}, "bond_order": 0.77, "relaxed_force_constant_N_per_m": 151, "ligand's_intrinsic_charge_e": -0.39}, {"ligand": "NMe2", "count": 3, "distances_Å": {"Ti–N": 1.88}, "bond_order": 1.03, "relaxed_force_constant_N_per_m": 323, "ligand's_intrinsic_charge_e": -0.28}], "angles_degrees": {"H–Ti–N": [107], "N–Ti–N": [112]}, "centre's_charge_e": {"intrinsic": 1.22, "Bader": 2.03}, "dipole_moment_D": 1.99, "highest_filled_level_eV": -6.28, "orbital_gap_eV": 5.75, "zero_point_energy_kJ_per_mol": 659.5, "entropy_at_298_K_J_per_mol_K": 513, "strongest_harmonic_infrared_bands_[cm⁻¹,km/mol]": [[640, 269], [985, 409], [1647, 376], [2977, 563], [3018, 201]], "atoms_Å": "Ti 0.000 0.000 0.000; H -0.969 1.381 0.409; C 2.142 0.970 1.492; N 1.290 -0.187 1.354; C 1.583 -1.230 2.295; H 3.198 0.719 1.324; H 1.864 1.745 0.768; H 2.057 1.420 2.490; H 0.915 -2.079 2.145; H 1.470 -0.883 3.332; H 2.615 -1.591 2.184; C 2.153 0.474 -2.105; N 0.792 0.356 -1.667; C -0.174 0.581 -2.716; H 2.838 0.292 -1.276; H 2.363 1.473 -2.511; H 2.384 -0.253 -2.896; H -1.195 0.501 -2.327; H -0.074 1.583 -3.151; H -0.069 -0.152 -3.529; C -1.833 -1.741 1.169; N -1.149 -1.486 -0.077; C -1.508 -2.400 -1.125; H -1.544 -1.004 1.927; H -2.922 -1.672 1.055; H -1.597 -2.738 1.566; H -0.964 -2.164 -2.040; H -1.269 -3.437 -0.850; H -2.584 -2.361 -1.345"}}, {"species": "iPrN=CMe2", "name": "N-isopropyl-2-propanimine", "formula": "C6H13N", "smiles": "CC(C)=NC(C)C", "spin": "singlet"}], "run_times": ["search over shapes, conformers and spins, with the learned potential OrbMol-v2, 3 runs (20 to 49 atoms): 51 to 816 s each on 4 vCPUs (AMD EPYC).", "PBE0-D3(BJ) relaxations and vibrations, in the DFT code (49 atoms): 656 s on 32 vCPUs (AMD EPYC).", "single points in four functionals, with PBE0's charges and bond orders, in the DFT code, 2 runs (49 atoms): 353 to 355 s each on 32 vCPUs (AMD EPYC).", "PBE0-D3(BJ) relaxations and vibrations, in the DFT code (29 atoms): 170 s on 16 vCPUs (AMD EPYC).", "single points in four functionals, with PBE0's charges and bond orders, in the DFT code (29 atoms): 100 s on 16 vCPUs (AMD EPYC).", "PBE0-D3(BJ) relaxations and vibrations, in the DFT code (20 atoms): 37 s on 8 vCPUs (AMD EPYC).", "single points in four functionals, with PBE0's charges and bond orders, in the DFT code (20 atoms): 65 s on 8 vCPUs (AMD EPYC).", "search for the saddle point, with the learned potential OrbMol-v2 (49 atoms): 3,786 s on 4 vCPUs (AMD EPYC).", "PBE0-D3(BJ) saddle search and vibrations, in the DFT code (49 atoms): 1,342 s on 32 vCPUs (AMD EPYC)."]}